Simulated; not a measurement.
{"material": "Pnma GeSe(001) on F-43m AlP(110)", "family": "junctions of semiconductors and insulators", "design": {"substrate": "AlP", "film": "GeSe", "fit": 1}, "method": "One abrupt interface between two stoichiometric slabs in vacuum, at 0 K, with the film strained to the substrate. Indices are on the axes of each space group's standard setting. Each crystal was relaxed beforehand in r²SCAN+rVV10 in VASP. The learned potential PET-MAD ranked its faces and endings, and with D3 chose the arrangement, and but for magnetic metals and some other magnets set the film's thinning and inner displacements and each slab's far face, which DFT holds as they are. r²SCAN+rVV10 in our DFT code (PAW, 480 eV, dipole correction) relaxed up to 6 Å on each side of the interface, and the same atoms of each slab alone, for up to three pairs of endings. The values are those of the pair with the highest work of separation less the cost of its two cuts, which is the potential's less what the bare slabs gain in DFT. Band edges are those of the unstrained bulk crystals in HSE06, plus any spin–orbit shift from r²SCAN in VASP, lined up by the atoms' potentials in each slab's middle, and followed to the interface along any field there.", "check_against_measurements": {"summary": "The valence offsets were compared with published measurements on 103 pairs, whatever face was measured, and the conduction offsets on 40, many of them derived from measured gaps. They were 0.91 and 0.93 eV off (root mean square). Half of the valence offsets were within 0.38 eV, but 19 missed by over 1 eV, and the worst by 3.9 eV. Sorted afterwards, those with a face that is said to be made neutral by a partly filled plane, or with a warning of a field, did no better than predicting no change, and those with a gap of over 6 eV were about 1.2 eV off. The work and the dipole are unchecked. About a fifth of the library was added after this comparison: most of its magnets, ordered alloys and semimetals, every crystal of over 24 atoms, and those with Pr, Nd or a noble gas.", "properties": {"valence offset": {"bar": "missed, with a mean error in a change of 0.92 eV, against a bar of 0.35 and 1.76 for predicting no change", "least_change_taken_as_resolved": "0.95 eV"}, "conduction offset": {"bar": "missed, with a mean error in a change of 0.70 eV, against a bar of 0.35 and 1.42 for predicting no change", "least_change_taken_as_resolved": "0.95 eV"}}}, "known_limit": "Our DFT code often warns that a k-mesh, which is shifted off Γ, lacks the crystal's symmetry. For 107 bulk crystals with that warning, the HSE06 gaps were within 0.1 eV of VASP's. Its effect on the slabs is untested.", "warnings": ["Nothing tests how far the two crystals would react in time, or whether this interface could be grown. Other faces, endings or oxygen contents can give very different values."], "caution": "Some of these results are doubtful; see the notes after them.", "substrate": {"formula": "AlP", "space_group": "F-43m", "lattice_lengths_A": [5.464, 5.464, 5.464], "face": "(110)", "cells_in_the_ending": 1, "outer_planes_before_relaxing": "AlP, AlP at 1.9 Å", "on_the_relaxed_bare_face": "each element's outermost atom lies at a depth of 0.0 Å for P and 0.6 Å for Al", "hse06_gap_eV": 2.27, "r2scan_rvv10_gap_without_spin_orbit_coupling_eV": 1.86, "spin_orbit_coupling_included": false, "bare_ionisation_energy_eV": 6.29, "bare_electron_affinity_eV": 4.02}, "film": {"formula": "GeSe", "space_group": "Pnma", "lattice_lengths_A": [10.904, 3.785, 4.571], "face": "(001)", "cells_in_the_ending": 1, "outer_planes_before_relaxing": "Ge, Se₂ at 1.8 Å, Ge at 2.3 Å", "on_the_relaxed_bare_face": "each element's outermost atom lies at a depth of 0.0 Å for Ge and 1.2 Å for Se", "note": "The lattice lengths are the unstrained crystal's, and the bare levels the strained film's.", "hse06_gap_eV": 1.33, "r2scan_rvv10_gap_without_spin_orbit_coupling_eV": 1.04, "spin_orbit_coupling_included": true, "bare_ionisation_energy_eV": 4.84, "bare_electron_affinity_eV": 3.51}, "fit": "1 cell of GeSe(001) on 2 of AlP(110), with [010] along [1-10], in 42.2 Å² and 80 atoms; the film is strained by +2.1% and +0.2% in the plane and −1.7% along its normal", "values": {"valence_offset_eV": 0.81, "conduction_offset_eV": -0.13, "work_of_separation_J_per_m2": 0.72, "shortest_distance_across_A": 2.42, "interface_dipole_eV": -0.64, "alignment": "between types I and II, as the two conduction edges are nearly level"}, "standard_errors": {}, "definitions": {"valence_offset_eV": "The film's valence edge less the substrate's.", "conduction_offset_eV": "The film's conduction edge less the substrate's.", "work_of_separation_J_per_m2": "The energy to part the interface into two relaxed slabs, with the film still strained.", "shortest_distance_across_A": "The shortest distance between an atom of the substrate and one of the film.", "interface_dipole_eV": "How far joining raises the film's levels against the substrate's, from where a common vacuum level puts them."}, "search": ["the learned potential PET-MAD, with D3's dispersion, relaxed 32 placings, and has a work of separation of 0.68 J/m² for this one", "AlP ends, before relaxing and in one cell of its face, in AlP, AlP at 1.9 Å", "GeSe ends, before relaxing and in one cell of its face, in Ge, Se₂ at 1.8 Å, Ge at 2.3 Å"], "other_endings": [], "bonding": "shortest distance across 2.42 Å (Ge–P, the film's atom first); contacts within 1.17 times their covalent radii and 0.7 Å of both atoms' shortest: Ge–P 2.4 per nm² at 2.42 Å, Se–Al 2.4 per nm² at 2.44 Å, Ge–Al 2.4 per nm² at 2.71 Å", "structure": {"cell_A": [[3.863, 0.0, 0.0], [0.0, 10.927, 0.0], [0.0, 0.0, 56.0]], "symbols": "Al P Al P Al P Al P Al P Al P Al P Al P Al P Al P Al P Al P Al P Al P Al P Al P Al P Al P Al P Al P Ge Se Se Ge Ge Se Se Ge Ge Se Se Ge Ge Se Se Ge Ge Se Se Ge Ge Se Se Ge Ge Se Se Ge Ge Se Se Ge Ge Se Se Ge Ge Se Se Ge", "substrate_atoms": 40, "positions_from_the_learned_potential_A": [[1.93, 2.33, 7.69], [3.86, 1.22, 7.09], [3.86, 0.0, 9.11], [1.93, 4.1, 9.2], [1.93, 2.72, 11.14], [0.0, 1.34, 11.1], [0.0, 0.0, 13.05], [1.93, 4.1, 13.05], [1.93, 2.73, 14.98], [0.0, 1.37, 14.98], [0.0, 0.0, 16.91], [1.93, 4.1, 16.91], [1.93, 2.73, 18.84], [0.0, 1.37, 18.84], [3.84, 10.86, 20.72], [1.96, 4.15, 20.74], [1.89, 2.71, 22.57], [3.84, 1.37, 22.59], [0.25, 10.78, 24.37], [1.7, 3.95, 24.6], [1.93, 7.79, 7.69], [3.86, 6.69, 7.09], [3.86, 5.47, 9.11], [1.93, 9.56, 9.2], [1.93, 8.18, 11.14], [0.0, 6.81, 11.1], [0.0, 5.46, 13.05], [1.93, 9.56, 13.05], [1.93, 8.2, 14.98], [0.0, 6.83, 14.98], [0.0, 5.46, 16.91], [1.93, 9.56, 16.91], [1.93, 8.2, 18.84], [0.0, 6.83, 18.84], [0.02, 5.52, 20.81], [1.91, 9.5, 20.81], [1.97, 8.24, 22.87], [0.01, 6.81, 22.81], [3.69, 5.35, 24.68], [2.16, 9.54, 24.82], [0.67, 8.79, 48.91], [2.6, 7.77, 47.56], [0.67, 0.08, 47.66], [2.6, 5.21, 47.12], [2.6, 10.65, 45.99], [0.67, 5.48, 45.46], [2.6, 2.2, 45.38], [0.67, 8.0, 44.83], [0.67, 2.44, 43.7], [2.6, 7.68, 43.17], [0.67, 10.89, 43.08], [2.6, 5.2, 42.61], [2.61, 10.66, 41.39], [0.67, 5.43, 40.91], [2.6, 2.22, 40.82], [0.67, 7.92, 40.36], [0.66, 2.45, 39.13], [2.6, 7.68, 38.67], [0.67, 10.89, 38.58], [2.6, 5.2, 38.11], [2.61, 10.66, 36.89], [0.67, 5.43, 36.41], [2.6, 2.22, 36.33], [0.67, 7.92, 35.87], [0.66, 2.45, 34.64], [2.6, 7.68, 34.18], [0.67, 10.89, 34.09], [2.6, 5.2, 33.61], [2.61, 10.66, 32.39], [0.67, 5.43, 31.92], [2.68, 2.25, 31.87], [0.53, 7.88, 31.31], [0.77, 2.52, 30.2], [2.41, 7.73, 29.61], [0.81, 0.01, 29.74], [2.09, 5.66, 28.15], [2.76, 10.5, 28.1], [0.07, 6.65, 26.73], [2.88, 2.2, 27.46], [1.04, 1.98, 25.84]], "relaxed_positions_A": [[1.93, 2.33, 7.69], [3.86, 1.22, 7.09], [3.86, 0.0, 9.11], [1.93, 4.1, 9.2], [1.93, 2.72, 11.14], [0.0, 1.34, 11.1], [0.0, 0.0, 13.05], [1.93, 4.1, 13.05], [1.93, 2.73, 14.98], [0.0, 1.37, 14.98], [0.0, 0.0, 16.91], [1.93, 4.1, 16.91], [1.93, 2.73, 18.84], [0.0, 1.37, 18.84], [3.84, 10.86, 20.73], [1.95, 4.15, 20.74], [1.89, 2.72, 22.58], [3.83, 1.37, 22.6], [0.23, 10.78, 24.4], [1.71, 3.94, 24.62], [1.93, 7.79, 7.69], [3.86, 6.69, 7.09], [3.86, 5.47, 9.11], [1.93, 9.56, 9.2], [1.93, 8.18, 11.14], [0.0, 6.81, 11.1], [0.0, 5.46, 13.05], [1.93, 9.56, 13.05], [1.93, 8.2, 14.98], [0.0, 6.83, 14.98], [0.0, 5.46, 16.91], [1.93, 9.56, 16.91], [1.93, 8.2, 18.84], [0.0, 6.83, 18.84], [0.02, 5.52, 20.82], [1.91, 9.49, 20.82], [1.96, 8.23, 22.88], [-0.0, 6.81, 22.82], [3.7, 5.35, 24.7], [2.14, 9.53, 24.84], [0.67, 8.8, 48.91], [2.6, 7.78, 47.56], [0.66, 0.09, 47.65], [2.6, 5.22, 47.11], [2.6, 10.66, 45.98], [0.67, 5.49, 45.46], [2.6, 2.21, 45.38], [0.67, 8.01, 44.83], [0.66, 2.45, 43.7], [2.6, 7.69, 43.16], [0.67, 10.91, 43.07], [2.6, 5.21, 42.6], [2.61, 10.67, 41.38], [0.67, 5.45, 40.9], [2.6, 2.23, 40.82], [0.67, 7.93, 40.36], [0.66, 2.46, 39.13], [2.6, 7.69, 38.67], [0.67, 10.91, 38.58], [2.6, 5.21, 38.1], [2.61, 10.67, 36.88], [0.67, 5.45, 36.41], [2.6, 2.23, 36.32], [0.67, 7.93, 35.86], [0.66, 2.46, 34.63], [2.6, 7.69, 34.17], [0.67, 10.91, 34.08], [2.6, 5.21, 33.61], [2.61, 10.67, 32.39], [0.67, 5.45, 31.91], [2.69, 2.26, 31.88], [0.53, 7.9, 31.31], [0.77, 2.54, 30.2], [2.42, 7.76, 29.6], [0.84, 0.01, 29.75], [2.12, 5.64, 28.18], [2.79, 10.54, 28.09], [0.1, 6.65, 26.74], [2.89, 2.25, 27.5], [1.06, 1.98, 25.87]], "largest_force_eV_per_A": 0.022}, "notes_on_the_results": {"warnings": ["The joined cell has rearranged, moving an atom of Se in GeSe by 1.5 Å, and another search could end elsewhere.", "The calculated cell of GeSe differs in shape from its measured one by over 5%, so the fit and the strains may not be the real crystal's."]}, "run_times": ["structure search with the learned potential PET-MAD and D3 (80 atoms): 140 s on 16 vCPUs (Intel Xeon).", "r²SCAN+rVV10 potentials and edges of a bulk crystal in our DFT code, 2 runs (2 to 8 atoms): 7 to 12 s each on 16 vCPUs (AMD EPYC).", "HSE06 band edges of a bulk crystal in our DFT code, 2 runs (2 to 8 atoms): 4 to 10 s each on 16 vCPUs (AMD EPYC).", "r²SCAN+rVV10 relaxation of a slab in our DFT code, 3 runs (40 to 80 atoms): 36 to 79 s each on 16 vCPUs (AMD EPYC, Intel Xeon).", "r²SCAN+rVV10 single point of a slab in our DFT code, 3 runs (40 to 80 atoms): 19 to 48 s each on 16 vCPUs (AMD EPYC, Intel Xeon)."]}